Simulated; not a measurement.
{"series": "On surfaces of GaF₃, a metal atom takes 2 CH₃ in exchange for the surface's halide", "what_changes": "the face or the site", "about": "These values are gathered from the members' own records, and the series may have further members that aren't given here. A pair of members is compared in the methods that have both. The methods disagree on it if two put it in opposite orders, each by more than any stated margin, and it's otherwise too close to tell if one is within that margin. Signs are counted likewise. A percentage is null where the mean size is within the margin. Agreement between methods doesn't show that they're right.", "quantities": [{"quantity": "the energy to take up the last ligand from its acid, in eV", "methods_and_checks": ["A model of a step in thermal atomic layer etching. Materials and reagents are varied systematically, so this pair needn't be a known or workable etch. Each value is the energy of its equation's right side less the left, so a large positive one is a very unfavourable step. What isn't in square brackets is a gas. Each gas is the one written molecule, though some would condense or form dimers, as those of Al and Ga do strongly. Plane-wave PAW DFT, with no zero-point terms. Learned potentials proposed the structures, r²SCAN+rVV10 converged them, and any other method is a single point on those. RPBE has no dispersion term, so can put a state that dispersion binds, as it does a large adsorbed molecule, far too high. This sort missed our check against the temperatures at which chlorosilanes and TiCl₄ begin to etch fluoride powders, which tests only an order. Over 17 cases, the energy of an atom's whole removal from one flat face in r²SCAN+rVV10 put 28 of 38 like pairs (74%) in the measured order, where the mark was 75% and chance gives 50%. Those cases rest on seven slabs, and no other ligand or sort of surface was tested. With two or more ligands on the atom, one search alone can miss a far lower form. "], "members": [{"member": "GaF₃(01-12) at its fivefold site", "note": "[Ga with 1 CH₃] + CH₄ → [Ga with 2 CH₃] + HF. With 2 CH₃, a ligand is mainly bonded to a neighbouring Ga atom. By a learned potential, the surface with 2 CH₃ on its Ga atom and 2 F fewer is metastable by about 2.1 eV.", "r²SCAN+rVV10": 1.64, "HSE06-D3(BJ)": 1.54, "rev-vdW-DF2": 1.55, "ωB97M-V": 1.56}, {"member": "GaF₃(01-12) at its sixfold site", "note": "[Ga with 1 CH₃] + CH₄ → [Ga with 2 CH₃] + HF. By a learned potential, the surface with 2 CH₃ on its Ga atom and 2 F fewer is metastable by about 2.2 eV.", "r²SCAN+rVV10": 1.91, "HSE06-D3(BJ)": 1.64, "rev-vdW-DF2": 1.61, "RPBE": 1.52, "ωB97M-V": 1.82}, {"member": "GaF₃(01-12) with one added GaF₃ unit", "note": "[Ga with 1 CH₃] + CH₄ → [Ga with 2 CH₃] + HF.", "r²SCAN+rVV10": 1.34, "HSE06-D3(BJ)": 0.99, "rev-vdW-DF2": 0.98, "RPBE": 0.7, "ωB97M-V": 1.19}, {"member": "amorphous GaF₃", "note": "[Ga with 1 CH₃] + CH₄ → [Ga with 2 CH₃] + HF. With 2 CH₃, the Ga atom has moved 3.4 Å from its site, and is already partly removed. By a learned potential, the surface with 2 CH₃ on its Ga atom and 2 F fewer is metastable by about 0.4 eV. Its own record lists a doubt.", "r²SCAN+rVV10": 1.82, "HSE06-D3(BJ)": 1.74, "rev-vdW-DF2": 1.6, "RPBE": 1.7, "ωB97M-V": 1.73}]}, {"quantity": "the energy for the atom to leave with its ligands, in eV", "methods_and_checks": ["A model of a step in thermal atomic layer etching. Materials and reagents are varied systematically, so this pair needn't be a known or workable etch. Each value is the energy of its equation's right side less the left, so a large positive one is a very unfavourable step. What isn't in square brackets is a gas. Each gas is the one written molecule, though some would condense or form dimers, as those of Al and Ga do strongly. Plane-wave PAW DFT, with no zero-point terms. Learned potentials proposed the structures, r²SCAN+rVV10 converged them, and any other method is a single point on those. RPBE has no dispersion term, so can put a state that dispersion binds, as it does a large adsorbed molecule, far too high. This sort missed our check against the temperatures at which chlorosilanes and TiCl₄ begin to etch fluoride powders, which tests only an order. Over 17 cases, the energy of an atom's whole removal from one flat face in r²SCAN+rVV10 put 28 of 38 like pairs (74%) in the measured order, where the mark was 75% and chance gives 50%. Those cases rest on seven slabs, and no other ligand or sort of surface was tested. With two or more ligands on the atom, one search alone can miss a far lower form. "], "members": [{"member": "GaF₃(01-12) at its fivefold site", "note": "[Ga with 2 CH₃] → [vacancy] + GaF(CH₃)₂. With 2 CH₃, a ligand is mainly bonded to a neighbouring Ga atom. By a learned potential, the surface with 2 CH₃ on its Ga atom and 2 F fewer is metastable by about 2.1 eV. In r²SCAN+rVV10 the vacancy can heal by 1.1 eV.", "r²SCAN+rVV10": 3.16, "HSE06-D3(BJ)": 2.56, "rev-vdW-DF2": 2.27, "RPBE": 0.01, "ωB97M-V": 2.99}, {"member": "GaF₃(01-12) at its sixfold site", "note": "[Ga with 2 CH₃] → [vacancy] + GaF(CH₃)₂. By a learned potential, the surface with 2 CH₃ on its Ga atom and 2 F fewer is metastable by about 2.2 eV. In r²SCAN+rVV10 the vacancy can heal by 1.0 eV.", "r²SCAN+rVV10": 3.5, "HSE06-D3(BJ)": 3.15, "rev-vdW-DF2": 2.82, "RPBE": 1.26, "ωB97M-V": 3.27}, {"member": "GaF₃(01-12) with one added GaF₃ unit", "note": "[Ga with 2 CH₃] → [vacancy] + GaF(CH₃)₂.", "r²SCAN+rVV10": 2.73, "HSE06-D3(BJ)": 2.51, "rev-vdW-DF2": 2.29, "RPBE": 1.39, "ωB97M-V": 2.65}, {"member": "amorphous GaF₃", "note": "[Ga with 2 CH₃] → [vacancy] + GaF(CH₃)₂. With 2 CH₃, the Ga atom has moved 3.4 Å from its site, and is already partly removed. By a learned potential, the surface with 2 CH₃ on its Ga atom and 2 F fewer is metastable by about 0.4 eV. In r²SCAN+rVV10 the vacancy can heal by 0.1 eV. Its own record lists a doubt.", "r²SCAN+rVV10": 2.48, "HSE06-D3(BJ)": 2.17, "rev-vdW-DF2": 2.07, "RPBE": 1.18, "ωB97M-V": 2.41}], "agreement": {"margin": 0.03, "all methods but RPBE": {"on_each_member's_sign": {"agree": 4, "disagree": 0}, "on_each_pair's_order": {"agree": 5, "disagree": 0, "too_close_to_tell": 1}}, "all methods": {"on_each_member's_sign": {"agree": 3, "disagree": 0, "too_close_to_tell": 1}, "on_each_pair's_order": {"agree": 3, "disagree": 3}}, "HSE06-D3(BJ) against r²SCAN+rVV10": {"on_each_member's_sign": {"agree": 4, "disagree": 0}, "on_each_pair's_order": {"agree": 6, "disagree": 0}, "mean_difference": -0.37, "mean_absolute_difference_as_percent_of_the_mean_size": 12.5, "mean_absolute_difference_in_changes_between_members_as_percent_of_their_mean_size": 33.8}, "rev-vdW-DF2 against r²SCAN+rVV10": {"on_each_member's_sign": {"agree": 4, "disagree": 0}, "on_each_pair's_order": {"agree": 5, "disagree": 0, "too_close_to_tell": 1}, "mean_difference": -0.605, "mean_absolute_difference_as_percent_of_the_mean_size": 20.4, "mean_absolute_difference_in_changes_between_members_as_percent_of_their_mean_size": 48.1}, "ωB97M-V against r²SCAN+rVV10": {"on_each_member's_sign": {"agree": 4, "disagree": 0}, "on_each_pair's_order": {"agree": 6, "disagree": 0}, "mean_difference": -0.137, "mean_absolute_difference_as_percent_of_the_mean_size": 4.6, "mean_absolute_difference_in_changes_between_members_as_percent_of_their_mean_size": 16.3}, "RPBE against r²SCAN+rVV10": {"on_each_member's_sign": {"agree": 3, "disagree": 0, "too_close_to_tell": 1}, "on_each_pair's_order": {"agree": 3, "disagree": 3}, "mean_difference": -2.01, "mean_absolute_difference_as_percent_of_the_mean_size": 67.6, "mean_absolute_difference_in_changes_between_members_as_percent_of_their_mean_size": 184.8}}}, {"quantity": "the energy of the whole removal from this site, in eV", "methods_and_checks": ["A model of a step in thermal atomic layer etching. Materials and reagents are varied systematically, so this pair needn't be a known or workable etch. Each value is the energy of its equation's right side less the left, so a large positive one is a very unfavourable step. What isn't in square brackets is a gas. Each gas is the one written molecule, though some would condense or form dimers, as those of Al and Ga do strongly. Plane-wave PAW DFT, with no zero-point terms. Learned potentials proposed the structures, r²SCAN+rVV10 converged them, and any other method is a single point on those. RPBE has no dispersion term, so can put a state that dispersion binds, as it does a large adsorbed molecule, far too high. This sort missed our check against the temperatures at which chlorosilanes and TiCl₄ begin to etch fluoride powders, which tests only an order. Over 17 cases, the energy of an atom's whole removal from one flat face in r²SCAN+rVV10 put 28 of 38 like pairs (74%) in the measured order, where the mark was 75% and chance gives 50%. Those cases rest on seven slabs, and no other ligand or sort of surface was tested. With two or more ligands on the atom, one search alone can miss a far lower form. "], "members": [{"member": "GaF₃(01-12) at its fivefold site", "note": "[surface] + 2 CH₄ → [vacancy] + GaF(CH₃)₂ + 2 HF. In r²SCAN+rVV10 the vacancy can heal by 1.1 eV.", "r²SCAN+rVV10": 6.38, "HSE06-D3(BJ)": 5.65, "rev-vdW-DF2": 5.21, "RPBE": 3.79, "ωB97M-V": 6.03}, {"member": "GaF₃(01-12) at its sixfold site", "note": "[surface] + 2 CH₄ → [vacancy] + GaF(CH₃)₂ + 2 HF. In r²SCAN+rVV10 the vacancy can heal by 1.0 eV.", "r²SCAN+rVV10": 6.29, "HSE06-D3(BJ)": 5.52, "rev-vdW-DF2": 5.1, "RPBE": 3.57, "ωB97M-V": 5.87}, {"member": "GaF₃(01-12) with one added GaF₃ unit", "note": "[surface] + 2 CH₄ → [vacancy] + GaF(CH₃)₂ + 2 HF.", "r²SCAN+rVV10": 4.62, "HSE06-D3(BJ)": 3.9, "rev-vdW-DF2": 3.64, "RPBE": 2.46, "ωB97M-V": 4.28}, {"member": "amorphous GaF₃", "note": "[surface] + 2 CH₄ → [vacancy] + GaF(CH₃)₂ + 2 HF. In r²SCAN+rVV10 the vacancy can heal by 0.1 eV. Its own record lists a doubt.", "r²SCAN+rVV10": 4.73, "HSE06-D3(BJ)": 4.19, "rev-vdW-DF2": 3.93, "RPBE": 3.2, "ωB97M-V": 4.46}], "agreement": {"margin": 0.03, "all methods but RPBE": {"on_each_member's_sign": {"agree": 4, "disagree": 0}, "on_each_pair's_order": {"agree": 6, "disagree": 0}}, "all methods": {"on_each_member's_sign": {"agree": 4, "disagree": 0}, "on_each_pair's_order": {"agree": 6, "disagree": 0}}, "HSE06-D3(BJ) against r²SCAN+rVV10": {"on_each_member's_sign": {"agree": 4, "disagree": 0}, "on_each_pair's_order": {"agree": 6, "disagree": 0}, "mean_difference": -0.69, "mean_absolute_difference_as_percent_of_the_mean_size": 12.5, "mean_absolute_difference_in_changes_between_members_as_percent_of_their_mean_size": 10.2}, "rev-vdW-DF2 against r²SCAN+rVV10": {"on_each_member's_sign": {"agree": 4, "disagree": 0}, "on_each_pair's_order": {"agree": 6, "disagree": 0}, "mean_difference": -1.04, "mean_absolute_difference_as_percent_of_the_mean_size": 18.8, "mean_absolute_difference_in_changes_between_members_as_percent_of_their_mean_size": 19.9}, "ωB97M-V against r²SCAN+rVV10": {"on_each_member's_sign": {"agree": 4, "disagree": 0}, "on_each_pair's_order": {"agree": 6, "disagree": 0}, "mean_difference": -0.345, "mean_absolute_difference_as_percent_of_the_mean_size": 6.3, "mean_absolute_difference_in_changes_between_members_as_percent_of_their_mean_size": 6.7}, "RPBE against r²SCAN+rVV10": {"on_each_member's_sign": {"agree": 4, "disagree": 0}, "on_each_pair's_order": {"agree": 6, "disagree": 0}, "mean_difference": -2.25, "mean_absolute_difference_as_percent_of_the_mean_size": 40.9, "mean_absolute_difference_in_changes_between_members_as_percent_of_their_mean_size": 58.5}}}, {"quantity": "the energy to take up the last ligand from another reagent, in eV", "methods_and_checks": ["A model of a step in thermal atomic layer etching. Materials and reagents are varied systematically, so this pair needn't be a known or workable etch. Each value is the energy of its equation's right side less the left, so a large positive one is a very unfavourable step. What isn't in square brackets is a gas. Each gas is the one written molecule, though some would condense or form dimers, as those of Al and Ga do strongly. Plane-wave PAW DFT, with no zero-point terms. Learned potentials proposed the structures, r²SCAN+rVV10 converged them, and any other method is a single point on those. RPBE has no dispersion term, so can put a state that dispersion binds, as it does a large adsorbed molecule, far too high. This sort missed our check against the temperatures at which chlorosilanes and TiCl₄ begin to etch fluoride powders, which tests only an order. Over 17 cases, the energy of an atom's whole removal from one flat face in r²SCAN+rVV10 put 28 of 38 like pairs (74%) in the measured order, where the mark was 75% and chance gives 50%. Those cases rest on seven slabs, and no other ligand or sort of surface was tested. With two or more ligands on the atom, one search alone can miss a far lower form. "], "members": [{"member": "GaF₃(01-12) at its fivefold site", "note": "[Ga with 1 CH₃] + Al(CH₃)₃ → [Ga with 2 CH₃] + AlF(CH₃)₂. With 2 CH₃, a ligand is mainly bonded to a neighbouring Ga atom. By a learned potential, the surface with 2 CH₃ on its Ga atom and 2 F fewer is metastable by about 2.1 eV.", "r²SCAN+rVV10": -0.53, "HSE06-D3(BJ)": -0.5, "rev-vdW-DF2": -0.56, "RPBE": 0.04, "ωB97M-V": -0.56}, {"member": "GaF₃(01-12) at its sixfold site", "note": "[Ga with 1 CH₃] + Al(CH₃)₃ → [Ga with 2 CH₃] + AlF(CH₃)₂. By a learned potential, the surface with 2 CH₃ on its Ga atom and 2 F fewer is metastable by about 2.2 eV.", "r²SCAN+rVV10": -0.26, "HSE06-D3(BJ)": -0.4, "rev-vdW-DF2": -0.49, "RPBE": -0.54, "ωB97M-V": -0.29}, {"member": "GaF₃(01-12) with one added GaF₃ unit", "note": "[Ga with 1 CH₃] + Al(CH₃)₃ → [Ga with 2 CH₃] + AlF(CH₃)₂.", "r²SCAN+rVV10": -0.83, "HSE06-D3(BJ)": -1.05, "rev-vdW-DF2": -1.13, "RPBE": -1.36, "ωB97M-V": -0.92}, {"member": "amorphous GaF₃", "note": "[Ga with 1 CH₃] + Al(CH₃)₃ → [Ga with 2 CH₃] + AlF(CH₃)₂. With 2 CH₃, the Ga atom has moved 3.4 Å from its site, and is already partly removed. By a learned potential, the surface with 2 CH₃ on its Ga atom and 2 F fewer is metastable by about 0.4 eV. Its own record lists a doubt.", "r²SCAN+rVV10": -0.35, "HSE06-D3(BJ)": -0.3, "rev-vdW-DF2": -0.5, "RPBE": -0.36, "ωB97M-V": -0.39}], "agreement": {"margin": 0.03, "all methods but RPBE": {"on_each_member's_sign": {"agree": 4, "disagree": 0}, "on_each_pair's_order": {"agree": 5, "disagree": 1}}, "all methods": {"on_each_member's_sign": {"agree": 3, "disagree": 1}, "on_each_pair's_order": {"agree": 3, "disagree": 3}}, "HSE06-D3(BJ) against r²SCAN+rVV10": {"on_each_member's_sign": {"agree": 4, "disagree": 0}, "on_each_pair's_order": {"agree": 5, "disagree": 1}, "mean_difference": -0.07, "mean_absolute_difference_as_percent_of_the_mean_size": 22.3, "mean_absolute_difference_in_changes_between_members_as_percent_of_their_mean_size": 51.9}, "rev-vdW-DF2 against r²SCAN+rVV10": {"on_each_member's_sign": {"agree": 4, "disagree": 0}, "on_each_pair's_order": {"agree": 5, "disagree": 0, "too_close_to_tell": 1}, "mean_difference": -0.177, "mean_absolute_difference_as_percent_of_the_mean_size": 36.0, "mean_absolute_difference_in_changes_between_members_as_percent_of_their_mean_size": 47.1}, "ωB97M-V against r²SCAN+rVV10": {"on_each_member's_sign": {"agree": 4, "disagree": 0}, "on_each_pair's_order": {"agree": 6, "disagree": 0}, "mean_difference": -0.0475, "mean_absolute_difference_as_percent_of_the_mean_size": 9.6, "mean_absolute_difference_in_changes_between_members_as_percent_of_their_mean_size": 10.1}, "RPBE against r²SCAN+rVV10": {"on_each_member's_sign": {"agree": 3, "disagree": 1}, "on_each_pair's_order": {"agree": 3, "disagree": 3}, "mean_difference": -0.0625, "mean_absolute_difference_as_percent_of_the_mean_size": 70.6, "mean_absolute_difference_in_changes_between_members_as_percent_of_their_mean_size": 188.9}}}, {"quantity": "the energy of the whole removal from this site by that reagent, in eV", "methods_and_checks": ["A model of a step in thermal atomic layer etching. Materials and reagents are varied systematically, so this pair needn't be a known or workable etch. Each value is the energy of its equation's right side less the left, so a large positive one is a very unfavourable step. What isn't in square brackets is a gas. Each gas is the one written molecule, though some would condense or form dimers, as those of Al and Ga do strongly. Plane-wave PAW DFT, with no zero-point terms. Learned potentials proposed the structures, r²SCAN+rVV10 converged them, and any other method is a single point on those. RPBE has no dispersion term, so can put a state that dispersion binds, as it does a large adsorbed molecule, far too high. This sort missed our check against the temperatures at which chlorosilanes and TiCl₄ begin to etch fluoride powders, which tests only an order. Over 17 cases, the energy of an atom's whole removal from one flat face in r²SCAN+rVV10 put 28 of 38 like pairs (74%) in the measured order, where the mark was 75% and chance gives 50%. Those cases rest on seven slabs, and no other ligand or sort of surface was tested. With two or more ligands on the atom, one search alone can miss a far lower form. "], "members": [{"member": "GaF₃(01-12) at its fivefold site", "note": "[surface] + 2 Al(CH₃)₃ → [vacancy] + GaF(CH₃)₂ + 2 AlF(CH₃)₂. In r²SCAN+rVV10 the vacancy can heal by 1.1 eV.", "r²SCAN+rVV10": 2.04, "HSE06-D3(BJ)": 1.57, "rev-vdW-DF2": 1.01, "RPBE": -0.33, "ωB97M-V": 1.8}, {"member": "GaF₃(01-12) at its sixfold site", "note": "[surface] + 2 Al(CH₃)₃ → [vacancy] + GaF(CH₃)₂ + 2 AlF(CH₃)₂. In r²SCAN+rVV10 the vacancy can heal by 1.0 eV.", "r²SCAN+rVV10": 1.95, "HSE06-D3(BJ)": 1.45, "rev-vdW-DF2": 0.9, "RPBE": -0.55, "ωB97M-V": 1.64}, {"member": "GaF₃(01-12) with one added GaF₃ unit", "note": "[surface] + 2 Al(CH₃)₃ → [vacancy] + GaF(CH₃)₂ + 2 AlF(CH₃)₂.", "r²SCAN+rVV10": 0.28, "HSE06-D3(BJ)": -0.18, "rev-vdW-DF2": -0.57, "RPBE": -1.66, "ωB97M-V": 0.05}, {"member": "amorphous GaF₃", "note": "[surface] + 2 Al(CH₃)₃ → [vacancy] + GaF(CH₃)₂ + 2 AlF(CH₃)₂. In r²SCAN+rVV10 the vacancy can heal by 0.1 eV. Its own record lists a doubt.", "r²SCAN+rVV10": 0.39, "HSE06-D3(BJ)": 0.12, "rev-vdW-DF2": -0.27, "RPBE": -0.92, "ωB97M-V": 0.23}], "agreement": {"margin": 0.03, "all methods but RPBE": {"on_each_member's_sign": {"agree": 2, "disagree": 2}, "on_each_pair's_order": {"agree": 6, "disagree": 0}}, "all methods": {"on_each_member's_sign": {"agree": 0, "disagree": 4}, "on_each_pair's_order": {"agree": 6, "disagree": 0}}, "HSE06-D3(BJ) against r²SCAN+rVV10": {"on_each_member's_sign": {"agree": 3, "disagree": 1}, "on_each_pair's_order": {"agree": 6, "disagree": 0}, "mean_difference": -0.425, "mean_absolute_difference_as_percent_of_the_mean_size": 36.5, "mean_absolute_difference_in_changes_between_members_as_percent_of_their_mean_size": 10.2}, "rev-vdW-DF2 against r²SCAN+rVV10": {"on_each_member's_sign": {"agree": 2, "disagree": 2}, "on_each_pair's_order": {"agree": 6, "disagree": 0}, "mean_difference": -0.897, "mean_absolute_difference_as_percent_of_the_mean_size": 77.0, "mean_absolute_difference_in_changes_between_members_as_percent_of_their_mean_size": 19.7}, "ωB97M-V against r²SCAN+rVV10": {"on_each_member's_sign": {"agree": 4, "disagree": 0}, "on_each_pair's_order": {"agree": 6, "disagree": 0}, "mean_difference": -0.235, "mean_absolute_difference_as_percent_of_the_mean_size": 20.2, "mean_absolute_difference_in_changes_between_members_as_percent_of_their_mean_size": 6.7}, "RPBE against r²SCAN+rVV10": {"on_each_member's_sign": {"agree": 0, "disagree": 4}, "on_each_pair's_order": {"agree": 6, "disagree": 0}, "mean_difference": -2.03, "mean_absolute_difference_as_percent_of_the_mean_size": 174.2, "mean_absolute_difference_in_changes_between_members_as_percent_of_their_mean_size": 58.5}}}]}